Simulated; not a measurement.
{"material": "amorphous Si₈₃Zr₁₇ oxynitride with 76% N", "family": "silicate glasses and oxynitrides", "design": {"base": "Si", "second": "Zr", "second_percent": 17, "third": null, "third_percent": 0, "fourth": null, "fourth_percent": 0, "nitrogen": 76}, "nominal_atomic_percent": {"N": 44.97, "O": 14.2, "Si": 33.89, "Zr": 6.94}, "method": "One cell of this glass, which learned potentials quenched from the melt and DFT then relaxed. One cell's values scatter about the glass's. Springs kept the hot anions from pairing. So fast a quench leaves more disorder than a real glass has, and the composition may really crystallise or unmix. VASP then calculated the cells in r²SCAN+rVV10 at one k-point, without spin. A cell counts as relaxed if no force is over 0.15 eV/Å. A learned potential proposes how the ions follow a strain or a field, and directions in which it slides are pinned. That can leave one cell's modulus a fifth too high. The moduli are Voigt's averages, an upper bound. Neighbours are counted within 1.32 times the cation's usual distance to its three nearest anions, and their means are over the cations. The mean bond length averages each kind of bond's median. The formation energy is from the elements' crystals and molecules, whose runs had their own cutoff and k-meshes, with no correction. The electrons' responses are plain r²SCAN's. The spectrum is of independent electrons on a finer mesh, with the empty bands raised by HSE06's shift. Tauc's line is fitted where α is 30,000 to 200,000 per cm, and no gap is given where it ends well below the cells' lowest transitions. The index is at 633 nm, from ε∞ in a finite field, with that spectrum's dispersion.", "check_against_measurements": {"summary": "Against measurements on dense films and bulk glasses of oxides and oxynitrides, this method's mean error, and its root-mean-square error in a change, were: density 1% low and 5% (45 cases); Young's modulus 18% low and 21% (29 cases); index 1% high and 3% (34 cases); dielectric constant κ 3% low and 37% (76 cases); Tauc gap 13% low and 23% (31 cases, and 1 with no value). Over amorphous materials of all sorts, they were 1% high and 2% for 50 bond lengths, and 1% high and 13% for 53 coordination numbers. No formation energy or thermal conductivity was compared.", "properties": {"density": {"bar": "met", "least_change_taken_as_resolved": "12%"}, "Young's modulus": {"bar": "missed, with an error in a change of 21% (23% among films), against a bar of 11% and 64% for predicting no change", "least_change_taken_as_resolved": "26%"}, "refractive index": {"bar": "missed, with an error in a change of 4.1% among films, against a bar of 3.5% and 19% for predicting no change", "least_change_taken_as_resolved": "7%"}, "dielectric constant κ": {"bar": "missed, with an error in a change of 37% (45% among films), against a bar of 15% and 90% for predicting no change", "least_change_taken_as_resolved": "45%"}, "Tauc gap": {"bar": "missed, with an error in a change of 23%, against a bar of 9% and 39% for predicting no change", "least_change_taken_as_resolved": "26%"}, "mean bond length": {"bar": "missed, with an error in a change of 2.7% among films, against a bar of 2% and 22% for predicting no change", "least_change_taken_as_resolved": "4%"}, "mean coordination number": {"bar": "missed, with an error in a change of 13% (15% among films), against a bar of 10% and 69% for predicting no change", "least_change_taken_as_resolved": "17%"}}}, "atoms_in_the_cell": {"N": 44, "O": 14, "Si": 33, "Zr": 7}, "density_g_per_cm3": 3.476, "youngs_modulus_gpa": 179.651, "mean_coordination": 4.325, "mean_bond_length_angstrom": 1.832, "formation_energy_ev_per_atom": -1.594, "bulk_modulus_gpa": 133.671, "shear_modulus_gpa": 70.396, "failures": [], "structure_from_the_learned_potential": {"cubic_cell_side_angstrom": 10.49, "positions_angstrom": {"N": [[4.11, 7.236, 4.72], [0.647, 4.178, 0.421], [9.03, 10.09, 6.757], [9.714, 2.827, 8.49], [1.794, 2.674, 3.04], [4.142, 8.758, 9.678], [5.58, 3.906, 0.95], [5.431, 2.328, 5.617], [0.629, 7.671, 8.332], [1.193, 9.164, 0.059], [9.245, 10.007, 9.531], [7.214, 4.124, 7.434], [7.957, 5.179, 1.935], [3.448, 4.27, 4.62], [5.654, 6.725, 8.245], [9.62, 7.331, 0.267], [1.691, 0.075, 8.339], [2.82, 8.223, 2.105], [7.714, 2.37, 2.068], [1.823, 8.233, 4.792], [8.799, 9.505, 4.257], [3.097, 4.878, 1.857], [5.225, 9.325, 1.875], [6.468, 9.705, 8.38], [3.848, 9.973, 4.177], [2.497, 6.331, 6.836], [9.931, 7.405, 3.257], [5.489, 5.486, 3.15], [7.344, 1.498, 8.269], [3.206, 5.099, 9.663], [0.712, 1.453, 0.231], [7.508, 4.008, 4.49], [5.781, 1.304, 0.001], [8.295, 9.282, 1.683], [5.097, 1.499, 2.475], [4.22, 0.828, 8.275], [1.071, 5.458, 3.45], [5.61, 5.213, 5.962], [3.405, 9.152, 6.86], [4.952, 6.8, 0.949], [1.632, 2.879, 8.443], [2.831, 1.517, 6.094], [7.026, 8.093, 10.348], [2.691, 0.312, 1.78]], "O": [[0.023, 6.785, 5.762], [7.875, 3.673, 10.081], [1.456, 6.576, 0.501], [0.543, 0.802, 4.722], [7.898, 6.81, 6.824], [0.579, 3.139, 5.768], [8.093, 1.567, 4.82], [6.606, 10.046, 5.482], [0.411, 9.777, 2.531], [9.816, 2.948, 3.505], [7.413, 6.87, 3.96], [3.793, 3.4, 7.293], [3.235, 2.514, 0.618], [0.2, 5.022, 7.542]], "Si": [[3.264, 8.411, 3.764], [4.823, 2.363, 0.998], [3.043, 7.679, 6.038], [0.521, 0.004, 9.712], [4.721, 5.247, 1.599], [8.013, 3.067, 8.564], [4.613, 5.606, 4.627], [5.862, 8.203, 9.101], [3.832, 2.934, 5.66], [8.162, 0.058, 5.375], [2.142, 5.055, 0.406], [1.981, 1.829, 1.457], [0.601, 2.355, 4.292], [1.703, 9.449, 1.633], [6.488, 3.667, 5.877], [8.605, 8.687, 0.069], [4.181, 0.116, 2.629], [5.877, 0.796, 8.884], [0.635, 7.621, 9.973], [8.242, 2.688, 3.664], [0.397, 3.436, 7.361], [0.837, 6.462, 7.267], [3.288, 9.765, 8.505], [9.51, 9.034, 2.852], [2.912, 1.97, 7.819], [0.755, 6.898, 4.226], [2.334, 4.323, 3.267], [6.694, 5.841, 7.232], [0.471, 2.894, 9.779], [8.163, 10.4, 8.186], [7.308, 3.762, 1.098], [7.162, 5.31, 3.463], [4.135, 8.267, 0.888]], "Zr": [[1.431, 10.269, 6.146], [6.817, 0.52, 1.567], [4.824, 0.218, 5.923], [6.603, 7.658, 1.894], [10.071, 5.796, 1.651], [3.96, 5.386, 8.01], [8.704, 7.734, 5.291]]}}, "structure_relaxed_by_dft": {"cubic_cell_side_angstrom": 10.475, "positions_angstrom": {"N": [[4.136, 7.245, 4.712], [0.683, 4.142, 0.422], [8.744, 9.857, 6.7], [9.696, 2.792, 8.453], [1.819, 2.675, 3.015], [4.111, 8.762, 9.698], [5.597, 3.899, 0.974], [5.487, 2.327, 5.644], [0.587, 7.624, 8.31], [1.203, 9.145, 10.464], [9.195, 9.975, 9.478], [7.201, 4.119, 7.476], [7.99, 5.156, 1.957], [3.51, 4.268, 4.596], [5.612, 6.721, 8.245], [9.569, 7.333, 0.263], [1.69, 0.098, 8.228], [2.779, 8.214, 2.098], [7.681, 2.344, 2.123], [1.826, 8.193, 4.788], [8.867, 9.515, 4.243], [3.119, 4.903, 1.865], [5.161, 9.31, 2.003], [6.359, 9.694, 8.325], [3.671, 10.012, 4.252], [2.49, 6.29, 6.817], [9.961, 7.391, 3.202], [5.552, 5.538, 3.146], [7.304, 1.477, 8.26], [3.229, 5.106, 9.663], [0.716, 1.431, 0.176], [7.548, 4.027, 4.52], [5.765, 1.278, 0.044], [8.234, 9.251, 1.701], [5.046, 1.519, 2.52], [4.191, 0.829, 8.275], [1.075, 5.415, 3.469], [5.637, 5.221, 5.967], [3.479, 9.089, 6.876], [4.972, 6.816, 0.964], [1.627, 2.882, 8.401], [2.906, 1.532, 6.039], [6.933, 8.17, 10.367], [2.664, 0.318, 1.758]], "O": [[0.022, 6.76, 5.745], [7.897, 3.6, 10.108], [1.422, 6.555, 0.497], [0.554, 0.813, 4.667], [7.911, 6.798, 6.9], [0.6, 3.125, 5.734], [8.175, 1.608, 4.906], [6.514, 10.086, 5.135], [0.371, 9.784, 2.441], [9.817, 2.962, 3.46], [7.475, 6.899, 4.02], [3.801, 3.384, 7.294], [3.239, 2.518, 0.601], [0.163, 4.996, 7.5]], "Si": [[3.247, 8.392, 3.752], [4.812, 2.369, 1.026], [3.063, 7.641, 6.045], [0.504, 10.463, 9.614], [4.749, 5.258, 1.604], [8.004, 3.033, 8.572], [4.657, 5.619, 4.614], [5.786, 8.196, 9.107], [3.898, 2.949, 5.657], [8.098, 0.047, 5.286], [2.157, 5.049, 0.41], [1.962, 1.836, 1.42], [0.617, 2.376, 4.244], [1.678, 9.444, 1.576], [6.527, 3.675, 5.899], [8.543, 8.681, 0.067], [4.101, 0.155, 2.689], [5.827, 0.804, 8.904], [0.599, 7.6, 9.948], [8.251, 2.697, 3.696], [0.388, 3.416, 7.327], [0.832, 6.425, 7.248], [3.253, 9.734, 8.492], [9.494, 9.003, 2.829], [2.877, 1.93, 7.793], [0.748, 6.867, 4.21], [2.365, 4.322, 3.264], [6.69, 5.838, 7.267], [0.481, 2.882, 9.744], [8.061, 10.33, 8.163], [7.319, 3.739, 1.137], [7.223, 5.344, 3.5], [4.114, 8.263, 0.917]], "Zr": [[1.673, 10.275, 5.882], [6.772, 0.508, 1.636], [4.879, 0.217, 5.991], [6.569, 7.683, 1.99], [10.064, 5.798, 1.647], [3.958, 5.356, 7.997], [8.737, 7.817, 5.439]]}}, "run_times": ["melt and quench on the learned potential PET-MAD-S 1.6 (with VASP's single points, to correct its pressure), 6 runs (98 atoms): 4,799 to 6,306 s each on 4 vCPUs (AMD EPYC).", "r²SCAN+rVV10 relaxation in VASP, 6 runs (98 atoms): 204 to 442 s each on 16 vCPUs (AMD EPYC, Intel Xeon).", "r²SCAN response to a field in VASP, 4 runs (98 atoms): 706 to 1,336 s each on 16 vCPUs (AMD EPYC, Intel Xeon).", "r²SCAN+rVV10 force constants in VASP, 4 runs (98 atoms): 330 to 584 s each on 16 vCPUs (AMD EPYC).", "r²SCAN+rVV10 elastic constants in VASP, 6 runs (98 atoms): 629 to 1,183 s each on 16 vCPUs (AMD EPYC).", "HSE06 levels in VASP, 4 runs (98 atoms): 86 to 230 s each on 16 vCPUs (AMD EPYC).", "r²SCAN optical spectrum in VASP, 4 runs (98 atoms): 420 to 668 s each on 16 vCPUs (AMD EPYC, Intel Xeon)."]}